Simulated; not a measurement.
{"formula": "BaBi3", "space_group": "Pm-3m", "property": "relaxed structure and formation energy", "method": {"name": "r²SCAN+rVV10", "program": "our DFT code", "known_error": "On compounds with a large volume per atom in our tests, it missed measured formation enthalpies by 0.06 eV per atom and volumes by 1.7% on average. Its competing phases and elements may have used one too. Put on one zero, their energies agreed within 0.13 meV per atom in nine of ten, but about one magnetic run in fifty ended in another state."}, "notes": ["A learned potential took the relaxation's first steps, and DFT finished it. No distortion of lower symmetry was looked for, except any that an order of spins or orbitals brings, so the crystal may be unstable against one.", "The values with spin–orbit coupling rest on a further run, with no atom moved. All the others leave it out. In our tests on six compounds, our DFT code and VASP differed by 0.01 eV per atom on average in the coupling's effect on the formation energy.", "The hull is built from a list of measured and predicted phases of these elements, in the same method. Most of those were relaxed by a learned potential and then loosely by DFT, which in a few left the potential's cell as it was.", "Without spin–orbit coupling, which lowers free atoms of Tl, Pb, Bi and Po, the cohesive energy is too high.", "The states at the Fermi level are averaged over about 0.1 eV.", "The formation energy is relative to bcc Ba and rhombohedral Bi.", "A real form can lie above another if it is made at high pressure or temperature. DFT can also misrank two forms, as r²SCAN puts rutile above anatase, and hcp Co above bcc."], "structure": {"cell": {"a": 5.108}, "sites": [["Ba", "1a", 0, 0, 0], ["Bi", "3c", 0, 0.5, 0.5]], "relaxed_in": "r²SCAN+rVV10", "before_relaxation": {"source": "a calculated one from the Materials Project", "space_group": "Pm-3m", "cell": {"a": 5.152}, "sites": [["Ba", "1a", 0, 0, 0], ["Bi", "3c", 0, 0.5, 0.5]]}}, "values": {"formation_energy_eV_per_atom": -0.565, "energy_above_hull_meV_per_atom": 47, "cohesive_energy_eV_per_atom": 3.03, "band_gap_eV": 0.0, "states_at_fermi_level_per_eV_per_atom": 0.51, "unenhanced_sommerfeld_coefficient_mJ_per_K2_per_mol_of_atoms": 1.21, "density_g_per_cm3": 9.52, "volume_Å3_per_atom": 33.33, "magnetic_order": "none", "formation_energy_with_spin_orbit_eV_per_atom": -0.592, "band_gap_with_spin_orbit_eV": 0.0, "states_at_fermi_level_with_spin_orbit_per_eV_per_atom": 0.6, "dimensions_of_bonding": 3, "is_polar": false, "nearest_neighbours_Å": {"Ba–Bi": 3.61}, "neighbours": {"Ba": "12 Bi at 3.61 Å [cuboctahedron]", "Bi": "4 Ba at 3.61 Å and 8 Bi at 3.61 Å [cuboctahedron]"}, "lowest_mixture_of_other_formulas": [{"formula": "BaBi2", "space_group": "P2_1/m", "share_of_atoms": 0.75, "formation_energy_eV_per_atom": -0.817, "structure_is_by_analogy": true}, {"formula": "Bi", "share_of_atoms": 0.25}], "energy_above_that_mixture_meV_per_atom": 47}, "notes_on_the_results": {"notes": ["Another structure of this formula, one built by analogy with a form of BaSb₃, in space group C2/m, lies 27 meV per atom below the crystal. That structure has a formation energy of −0.592 eV per atom and 37.3 Å³ per atom, and is listed with 8 atoms in its primitive cell. On its own mesh of k-points, that structure's gap is zero in r²SCAN+rVV10.", "The relaxed crystal is itself among the listed phases, one from the Materials Project, and the Materials Project or the COD lists a sample in its space group.", "No moments survive from a start with parallel spins."]}, "run_times": {"relaxation_and_ground_state": ["Our DFT code, r²SCAN+rVV10 single point, 3 runs (4 atoms): from 6 s (256 k-points, spin-polarised, light settings) to 7 s (5×5×5 k-mesh, spin-polarised) on 4 vCPUs (AMD EPYC), summing to 19 s.", "Our DFT code, r²SCAN+rVV10 relaxation (4 atoms, 250 k-points, 4 steps): 7 s on 4 vCPUs (AMD EPYC).", "Our DFT code, r²SCAN+rVV10 relaxation (4 atoms, 1,458 k-points, 4 steps): 8 s on 16 vCPUs (AMD EPYC).", "Our DFT code, r²SCAN+rVV10 single point with band energies (4 atoms, 500 k-points, bands at 78 k-points): 9 s on 4 vCPUs (AMD EPYC).", "Our DFT code, r²SCAN+rVV10 single point with density of states (4 atoms, 11×11×11 k-mesh): 9 s on 4 vCPUs (AMD EPYC).", "Our DFT code, r²SCAN+rVV10+SOC single point with density of states (4 atoms, 11×11×11 k-mesh): 10 s on 16 vCPUs (AMD EPYC).", "Together these used 7.7 vCPU-minutes."]}}